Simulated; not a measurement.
{"formula": "GaAs", "space_group": "F-43m", "property": "point defect", "of": {"defect": "Sb on Ga's site"}, "method": {"name": "DD-RSH-CAM supercell at one k-point, with the atoms relaxed from where r²SCAN left them after a search in PBEsol, and corrected for its size, with r²SCAN's changes of energy in a larger supercell of 128 atoms", "program": "VASP 6.6.1, with our DFT code for the band gap and the permittivities, and pydefect 0.10.1 for the correction", "known_error": "This sort of defect wasn't checked systematically, but donors' levels deeper than 0.1 eV were 0.4 eV from measured ones on average, and anion vacancies' 0.2 eV; those tests had no larger supercell and no relaxation in the hybrid. This method failed a later check on impurities of many sorts, though it would have passed without the cases in Ge. It missed 6 of 24 measured levels, and we allowed at most a fifth. With each missed one put at a band edge, it was off by 19% of the gap on average, and a guess of mid-gap by 28%. That leaves out 82 more, which it hadn't settled or hadn't been run for. Of the 17 in hosts other than Ge it missed 3, and was off by 14%, against that guess's 25%."}, "notes": ["Only the nearest neighbours are listed, so longer bonds may be left out."], "structure": {"cell": {"a": 5.666}, "sites": [["Ga", "4a", 0, 0, 0], ["As", "4c", 0.25, 0.25, 0.25]], "relaxed_in": "r²SCAN", "starting_structure": "a measured one from the Crystallography Open Database"}, "values": {"host_band_gap_eV": 1.53, "stable_charges": [2, 1, 0], "transition_levels": [{"charges": "+2/+1", "above_valence_band_eV": 0.88, "below_conduction_band_eV": 0.65}, {"charges": "+1/0", "above_valence_band_eV": 1.21, "below_conduction_band_eV": 0.32}], "capture_of_a_carrier": {"charge_before": 1, "captures": "hole", "zero_phonon_line_eV": 0.88, "relaxation_energy_eV": 0.29, "mean_phonon_energy_meV": 24, "huang_rhys_factor": 12.1, "classical_barrier_to_nonradiative_capture_eV": 0.3, "emission_peak_if_radiative_eV": 0.59, "emission_width_at_300_K_eV": 0.3}}, "ground_state": {"method": "r²SCAN", "program": "our DFT code", "energy_above_hull_meV_per_atom": 0, "magnetic_order": "none"}, "notes_on_the_results": {"notes": ["Charges from +2 to −4 were calculated, in a supercell of 54 atoms whose images lie 12.0 Å apart. There, at one mean-value k-point, away from Γ, VASP relaxed 25 defect structures with PBEsol, and then, with r²SCAN, the best at each charge that the defect held. A relaxation stops, often at its first step in the second functional, once it is predicted to gain under 4 meV more in the first or 8 meV in the second, and that gain is counted. One that runs out of steps may have up to 50 meV left. The size correction (after Kumagai and Oba) uses a static permittivity of 13.6.", "VASP then relaxed the perfect cell and seven of the defect's structures in DD-RSH-CAM, on the same lattice. The perfect cell's atoms hardly moved. The valence-band top is the perfect cell's highest level, moved by r²SCAN's step from its k-point to the true top, and the gap of 1.5 eV is DD-RSH-CAM's by our DFT code. DD-RSH-CAM's share of exact exchange falls from 100% at short range to 9% at long range, which is the inverse of the crystal's electronic permittivity, and is half way between at 0.4 Å.", "With r²SCAN, VASP also relaxed the states that are stable or nearly so in a larger supercell, of 128 atoms whose images lie 16.0 Å apart, and corrected them likewise. That changed their energies by 0.00 eV at +2, −0.02 eV at +1 and −0.06 eV at 0. DD-RSH-CAM wasn't run in that cell, and its energies at those charges are given the same changes.", "As the Fermi level rises through the gap, the defect's charge goes from +2 to +1, then 0. (+2/+1) lies 0.88 eV above the valence-band top and 0.65 eV below the conduction-band bottom. (+1/0) lies 1.21 eV above the valence-band top and 0.32 eV below the conduction-band bottom. No negative state was found to be stable in the gap (though the crossing (0/−1) lies only 0.41 eV inside the conduction band).", "Counting from the valence-band top, the study from r²SCAN's energies, in HSE06's gap of 1.4 eV, has (+2/+1) at 0.62 eV; (+1/0) at 1.04 eV. That puts (+2/+1) 0.73 eV and (+1/0) 0.31 eV below HSE06's conduction-band bottom.", "At a charge of +2, it has 4 As at 2.58 Å, where Ga had 4 As at 2.45 Å. At a charge of +1, with one unpaired electron and 68% of the atoms' spin on two As and one Sb, it has 4 As at 2.61 to 2.65 Å, where Ga had 4 As at 2.45 Å. At a charge of 0, it has 4 As at 2.63 to 2.68 Å, where Ga had 4 As at 2.45 Å, and lies 0.4 Å off the site.", "The defect's own relaxation in DD-RSH-CAM gained 0.03 eV at +2, 0.02 eV at +1, 0.03 eV at 0, 0.03 eV at −1, 0.04 eV at −2, 0.01 eV at −3 and 0.02 eV at −4.", "At a charge of +1 the defect can capture a hole from the valence-band top, which frees 0.88 eV. The atoms then move, by 3.2 amu^½ Å in mass-weighted distance, and give 0.29 eV to phonons, so the emission peaks at 0.59 eV. Of that relaxation, 0.04 eV is the correction for the cell's size, mostly for the ions' polarisation beyond it. The motion and its forces are only those within the cell. By the forces that set off that motion, the phonons' mean energy is 24 meV, and so the Huang–Rhys factor is 12. That makes the band 0.20 eV wide at half its height in the cold, and 0.30 eV at 300 K. The two states' parabolas cross 0.30 eV up, which is the classical barrier to capture without light. Any error in DD-RSH-CAM's gap passes into these energies. Stiff modes rule the phonons' mean energy, so the Huang–Rhys factor is a lower bound. This hybrid's light wasn't checked against measurement.", "The functionals r²SCAN, HSE06 and DD-RSH-CAM agree that this defect can turn positive (a donor level), and that it is stable at a charge of +2, +1 and 0. A level counts here however deep it is, and needn't dope the crystal. Of the levels that can be compared, (+2/+1) differs most: r²SCAN, HSE06 and DD-RSH-CAM put it 46%, 61% and 58% of the way up their gaps, and differ by 15% of the gap. These results aren't independent: each hybrid starts from r²SCAN's structures and spins and tries no other charge, and r²SCAN takes HSE06's band edges.", "Across a series of dopants on Ga's site in this crystal, r²SCAN, HSE06 and DD-RSH-CAM mostly agree on the trend of the levels that all three give as values. Among 19 dopants, 142 pairs of those levels have the same charges and lie at least 5% of the gap apart in some functional, and all three put 128 of these pairs in the same order. That leaves out any level that one of them doesn't settle, on which they may agree less. On whether a dopant can turn positive, negative, both or neither anywhere in the gap, they agree for 26 of the 29 whose stable charges all three give.", "The remaining notes are on the crystal's structure and ground state.", "At its size, the gap in r²SCAN is typically 20 to 40% too narrow, by our tests, and can be under half the real one."]}, "run_times": {"this_property": ["Our DFT code, r²SCAN DFPT permittivity and Born charges with their ground state (2 atoms, 8×8×8 k-mesh, further k-points of its own for the field's response): 8 s on 4 vCPUs (Intel Xeon).", "Our DFT code, RPA@r²SCAN dielectric matrix at one q-point with its ground state (2 atoms, 2×2×2 k-mesh, 408 empty bands, 150 eV screening cutoff): 3 s on 4 vCPUs (Intel Xeon).", "Our DFT code, DD-RSH-CAM single point (2 atoms, 7×7×7 k-mesh): 7 s on 16 vCPUs (Intel Xeon).", "Our DFT code, DD-RSH-CAM's screened stand-in single point with band energies (2 atoms, 7×7×7 k-mesh, bands at 1 k-point): 9 s on 16 vCPUs (Intel Xeon).", "Our DFT code, r²SCAN single point (2 atoms, 6×6×6 k-mesh): 3 s on 4 vCPUs (AMD EPYC).", "Our DFT code, HSE06 single point with band energies (2 atoms, 7×7×7 k-mesh, bands at 1 k-point): 8 s on 16 vCPUs (AMD EPYC).", "Our DFT code, r²SCAN single point with band energies (2 atoms, 7×7×7 k-mesh, bands at 4 k-points): 4 s on 4 vCPUs (AMD EPYC).", "Our DFT code, r²SCAN DFPT Γ-point phonons, permittivity and Born charges with their ground state (2 atoms, 8×8×8 k-mesh, further k-points of its own for the field's response): 16 s on 4 vCPUs (Intel Xeon).", "pydefect, finite-size charge corrections, 43 runs: 1 to 3 s each on 4 vCPUs (AMD EPYC), summing to 88 s.", "Its runs, timed or not, include those on the perfect crystal, and the semilocal search for the defect's structures."]}}